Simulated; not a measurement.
{"formula": "MnGe2Te4", "space_group": "R-3m", "property": "lattice thermal conductivity", "of": {"temperature_K": 600}, "method": {"name": "the phonons' Boltzmann equation with three-phonon, four-phonon and isotope scattering but none by electrons or spins, and wave-like tunnelling between branches, on forces from r²SCAN+rVV10", "program": "The DFT code, phono3py 4.13 and FourPhonon 1.3, with our own scripts for the force constants", "known_error": "In our tests near 300 K, some in PBEsol, crystals that were too anharmonic for this method or had imaginary modes came out at 0.3 to 4 times the measured value."}, "notes": ["The crystal is taken as perfectly ordered, and any mixing of its elements on one kind of site, as in a solid solution, would usually lower the conductivity, and greatly if their masses differ widely.", "An element's sites are numbered in the order in which the structure lists them.", "The supercells' electrons are smeared by 0.2 eV, which weakens any anomaly that comes from the Fermi surface.", "Wavevectors q are in the reciprocal axes of the conventional cell.", "The values leave out spin–orbit coupling.", "The remaining notes are on the crystal's structure and ground state.", "r²SCAN+rVV10 can give a metal moments that are too large, or that the real one lacks, and can choose the wrong order."], "caution": "Some of these results are doubtful; see the notes after them.", "values": {"conductivity_W_per_m_K": null}, "structure": {"cell": {"a": 3.988, "c": 41.307}, "sites": [["Mn", "3a", 0, 0, 0], ["Ge", "6c", 0, 0, 0.2434], ["Te", "6c", 0, 0, 0.1263], ["Te", "6c", 0, 0, 0.3706]], "relaxed_in": "r²SCAN+rVV10", "starting_structure": "a calculated one from the Alexandria database"}, "ground_state": {"method": "r²SCAN+rVV10", "program": "dft", "energy_above_hull_meV_per_atom": 5, "magnetic_order": "antiferromagnetic"}, "notes_on_the_results": {"notes": ["The conductivity isn't settled, since in displacements as large as thermal motion's at 600 K the cubic forces are 33.2% of the harmonic ones, and we trust force constants of the lattice at rest only up to 30%. Its phonons' widths are on average 3.7% of their frequencies. The fitted force constants give no imaginary phonon.", "The solution itself came to 1.42 W/(m K), as a mean over directions. That and the figures below may be far off, and count as no values. In our tests, crystals that were too anharmonic mostly came out at 0.4 to 0.9 times their measured conductivities, but CuI at 4 times. The force constants were fitted to the forces in 28 randomly displaced supercells, without the long-range forces of Born charges, which need a gap.", "By direction, the solution came to 1.97 W/(m K) in the plane of a and b, and 0.33 along c. The lowest isn't settled, since much of it is tunnelling between modes, which this method overestimates across weakly bound layers or chains.", "The forces are those of the antiferromagnetic state that was calculated, at 0 K. Its spins then have less symmetry than the crystal, so the fit averages the force constants over their domains, and misses the harmonic forces by 3.3%. Heat that the spins carry is left out, and so is their scattering of phonons. That scattering would lower the lattice's part, above all where the spins are disordered. In r²SCAN+rVV10 the crystal has no gap, or one of under 0.1 eV. Heat that electrons carry, which is most of a good metal's, is left out, and so is their scattering of phonons. In our test, InAs, InSb and black phosphorus, whose calculated gaps are under 0.1 eV, came within 13% of their measured conductivities. Cu, TiC and θ-TaN came within 15% of the lattice's part in published calculations that have that scattering, but W was 4 times as high. Al was about 2 to 3.5 times as high as published even without it. TiN, HfN, TaC and NbC, which were checked for their high values, were 4 to 9 times as high as published lattice parts.", "The heat capacity is 1.52 MJ/(m³ K). In displacements as large as classical thermal motion's, the cubic forces are 33% of the harmonic ones. The strongest bonds set that figure, which says little of a loosely held atom. Over all the modes, most of which carry little heat, the phonons' widths are on average 3.7% of their frequencies, and would be 1.6% without four-phonon scattering. Four-phonon collisions make 26% of the scattering of those that carry the heat.", "Half of the heat is carried by phonons below 50 cm⁻¹, and nine tenths below 77, in a spectrum that reaches 213 and whose widest gap runs from 107 to 138. Half is carried by free paths of over 8.4 nm, in modes that hold 4.5% of the heat capacity. Half is carried by phonons that are faster than 1.5 km/s, and half by those that live longer than 5.9 ps. These medians follow whichever modes still carry the heat, so more scattering can raise them.", "By frequency, in steps of 10 cm⁻¹ from zero, the shares of the heat are 2, 10, 15, 9, 15, 18, 17, 8 and 4%, with 4% above 90. By branch, counted from the lowest at each wavevector, the first 6 carry 18, 21, 22, 10, 5 and 6%, and the other 15 together 18%.", "These are the 8 modes with the largest shares of the heat on this mesh of 1,521 wavevectors, each with its number of equivalent wavevectors, its frequency, speed and lifetime, and their joint share: branch 3 at q = (1/13, 0, 0), ×6, 26 cm⁻¹, 3.3 km/s, 14 ps, 2.3%; branch 3 at q = (1/13, 0, 1/3), ×6, 26 cm⁻¹, 3.2 km/s, 15 ps, 2.0%; branch 3 at q = (0, 1/13, 1/3), ×6, 27 cm⁻¹, 3.2 km/s, 12 ps, 1.6%; branch 2 at q = (0, 1/13, 1/3), ×6, 16 cm⁻¹, 2.0 km/s, 27 ps, 1.4%; branch 2 at q = (1/13, 0, 0), ×6, 16 cm⁻¹, 2.0 km/s, 20 ps, 1.2%; branch 3 at q = (1/13, 0, 2/3), ×6, 27 cm⁻¹, 2.9 km/s, 12 ps, 1.1%; branch 2 at q = (0, 1/13, 2/3), ×6, 17 cm⁻¹, 1.9 km/s, 26 ps, 1.0%; branch 3 at q = (0, 0, 1/3), ×2, 7 cm⁻¹, 2.5 km/s, 100 ps, 0.8%. The modes nearest Γ also stand for the longer waves that the mesh misses, so their shares, and those of the lowest frequencies, depend on the mesh. The four-phonon rates are sampled at random, so the lifetime and share of a mode that is scattered mostly that way can be far off.", "It would be 50% higher without four-phonon scattering, 1% higher with one isotope of each element, and 5% lower by relaxation times, which treat every collision as resisting the flow. Tunnelling between modes gives 8% of it, or 0.11 W/(m K), which is left out of the shares of the heat above. Our own correction for the longest sound waves, which phono3py's mesh samples poorly, gives 5% of the conductivity. In grains of 100 nm, whose walls scatter every phonon, it is 1.26 W/(m K), or 89% as much. That includes 0.11 W/(m K) of tunnelling, which was calculated again with the walls' scattering added to the modes' widths. Of the heat in those grains, tunnelling aside, half is carried below 52 cm⁻¹ and nine tenths below 78, and the lowest three branches carry 58%. Tunnelling isn't calculated again for the mean values without four-phonon scattering and with one isotope of each element, but is held at 0.11 W/(m K).", "By the fitted force constants, the lowest optical mode at Γ is 33 cm⁻¹, moving the atoms mostly perpendicular to c, with 63% of its kinetic energy on Te (61% on Te1) and 37% on Ge; and the lowest mode of the waves that double the cell, at q = (0, 0, 3/2), is 12 cm⁻¹, moving the atoms mostly perpendicular to c, with 73% of its kinetic energy on Te (42% on Te2 and 31% on Te1) and 18% on Ge. Under 40 cm⁻¹ the fit can be off by tens of cm⁻¹, and can hide a weak instability. A mode can be low because its atoms are heavy, so these shares needn't show which atom is held most loosely.", "A separate calculation of its harmonic spectrum, by frozen waves, found no imaginary mode at its own wavevectors.", "The remaining notes are on the crystal's structure and ground state.", "A non-collinear magnetic order, of which none was calculated, is likely to be lower.", "In its magnetic order, a distortion strains the crystal by up to 0.4% and shifts atoms by up to 0.04 Å, which is averaged out in the structure that is given."]}, "run_times": {"this_property": ["Drawing of randomly displaced supercells: 2 s on 4 vCPUs (AMD EPYC).", "r²SCAN+rVV10 single point, 32 runs (spin-polarised): from 2.0 min (84 atoms, 12 k-points) to 6.4 min (140 atoms, 12 k-points) on 16 vCPUs (AMD EPYC), summing to 2.0 h.", "phono3py and FourPhonon, phonon Boltzmann transport with three-phonon scattering and randomly sampled four-phonon processes, after a fit of force constants to given forces (7 atoms, 1,521 three-phonon q-points): 5.5 min on 16 vCPUs (AMD EPYC).", "Together these used 33 vCPU-hours."]}}